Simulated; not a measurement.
{"formula": "Na3Ca3AlSb4", "space_group": "P6_3mc", "property": "spontaneous polarisation and its reversal", "method": {"name": "r²SCAN+rVV10, with a search for a non-polar structure from which the Berry phase could be followed, at 0 K", "program": "The DFT code, with our own scripts for that search", "known_error": "In our tests on eight crystals a second program repeated the reference's energy within about 4 meV per atom, but those references all had sound paths to their crystals, and lay less than 200 meV per atom above them."}, "notes": ["The reference was relaxed with its symmetry held, and is given with its own axes, origin and order of sites.", "References were sought only in the crystal's primitive cell. An antipolar order that needs a larger cell wasn't tried, and could lie far lower, even below the crystal.", "The values leave out spin–orbit coupling.", "The remaining notes are on the crystal's structure and ground state.", "Without spin–orbit coupling, a narrow gap in r²SCAN+rVV10 of a compound of Sb, Te, Hg or Tl can be too wide as well as too narrow."], "caution": "Some of these results are doubtful; see the notes after them.", "values": {"spontaneous_polarisation_μC_per_cm2": null, "switching_barrier_upper_bound_meV_per_atom": null, "polar_well_depth_upper_bound_meV_per_atom": null, "ideal_switching_field_upper_bound_MV_per_cm": null, "reference_energy_above_the_crystal_meV_per_atom": 56.5, "reference_structure": {"space_group": "P6_3/mmc", "cell": {"a": 10.082, "c": 7.317}, "sites": [["Na", "6h", 0.8516, 0.7032, 0.25], ["Ca", "6g", 0.5, 0, 0], ["Al", "2c", "1/3", "2/3", 0.25], ["Sb", "2d", "1/3", "2/3", 0.75], ["Sb", "6h", 0.185, 0.37, 0.25]]}}, "structure": {"cell": {"a": 9.974, "c": 7.578}, "sites": [["Na", "6c", 0.1409, 0.8591, 0], ["Ca", "6c", 0.4791, 0.5209, 0.3227], ["Al", "2b", "1/3", "2/3", 0.6973], ["Sb", "2b", "1/3", "2/3", 0.0556], ["Sb", "6c", 0.1874, 0.8126, 0.5913]], "relaxed_in": "r²SCAN+rVV10", "starting_structure": "a measured one from the Crystallography Open Database"}, "ground_state": {"method": "r²SCAN+rVV10", "program": "dft", "energy_above_hull_meV_per_atom": 0, "magnetic_order": "none"}, "notes_on_the_results": {"notes": ["Those differ slightly, which adds to the error of any difference between the runs, and can by itself fail a check.", "No polarisation or barrier is given. The reference is a non-polar structure halfway to the reversed crystal, but it has no gap, or one under 0.15 eV, in r²SCAN+rVV10 (whose gaps are usually too narrow). Each atom is taken straight to a nearby place of its kind in the reversed copy, so routes on which a group turns far, and most on which layers slide, aren't tried.", "With no firm path to it, a reference this high says little of how firmly the crystal is polar, and no depth is given for the polar well.", "The search went on to far references, which take a large shear, or a shift of over 1.2 Å for some atom or 0.56 Å as a root mean square. Their paths' values are printed only for comparison, since a real crystal may well not switch by so long a route.", "A far one, in space group P6_322, lies 510 meV per atom above the crystal. It gives no firm polarisation, since it has no gap, or one under 0.15 eV, in r²SCAN+rVV10 (whose gaps are usually too narrow). Followed across the little gap that is left, its path gives a polarisation of 85.1 μC/cm² along +c and a barrier of 510 meV per atom, which are too unsure to be given as values."]}, "run_times": {"this_property": ["r²SCAN+rVV10 relaxation, 4 runs (22 atoms): from 20 s (36 k-points, 5 steps) to 33 s (4×4×4 k-mesh, 5 steps) on 16 vCPUs (AMD EPYC), summing to 1.9 min.", "r²SCAN+rVV10 single point (22 atoms, 80 k-points): 11 s on 16 vCPUs (AMD EPYC).", "r²SCAN+rVV10 single point with band energies, 6 runs (22 atoms): from 13 s (45 k-points, bands at 15 k-points) to 42 s (45 k-points, bands at 123 k-points) on 16 vCPUs (AMD EPYC), summing to 2.4 min.", "r²SCAN+rVV10 single point with Berry-phase polarisation (22 atoms, 36 k-points): 5.5 min on 4 vCPUs (AMD EPYC).", "r²SCAN+rVV10 single point with Berry-phase polarisation, 2 runs (22 atoms, 36 k-points): 1.8 to 2.0 min each on 16 vCPUs (AMD EPYC).", "r²SCAN+rVV10 single point with Berry-phase polarisation, 4 runs (22 atoms, 36 k-points): 14 s each on 16 vCPUs (AMD EPYC), summing to 56 s.", "r²SCAN+rVV10 single point with Berry-phase polarisation, 4 runs (22 atoms, 36 k-points): 36 to 46 s each on 4 vCPUs (AMD EPYC), summing to 2.8 min.", "Together these used 3.0 vCPU-hours."]}}